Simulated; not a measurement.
{"formula": "LaYAuZn", "space_group": "F-43m", "property": "plasma frequency and Fermi velocity", "method": {"name": "r²SCAN", "program": "The DFT code and BoltzTraP2 26.3.1", "known_error": "In our tests on 28 metals, its plasma frequencies missed the measured ones by 13% in the median and were mostly too high, most of all in the magnets Fe and FeSn, at 1.7 and 2.6 times the measured."}, "notes": ["BoltzTraP2 interpolated the bands from 195 irreducible k-points. The sums over the Fermi surface are at 300 K, without spin–orbit coupling. The plasma frequency is Drude's, unscreened. All electrons are taken to have one mean free path λ, which isn't calculated. Correlations that make electrons heavier are left out."], "values": {"plasma_frequency_eV": 4.44, "rms_fermi_velocity_1e5_m_per_s": 5.61, "resistivity_times_mean_free_path_1e-16_ohm_m2": 14.6}, "structure": {"cell": {"a": 7.362}, "sites": [["La", "4a", 0, 0, 0], ["Y", "4b", 0.5, 0.5, 0.5], ["Au", "4c", 0.25, 0.25, 0.25], ["Zn", "4d", 0.75, 0.75, 0.75]], "relaxed_in": "r²SCAN", "starting_structure": "a calculated one from the Alexandria database"}, "ground_state": {"method": "r²SCAN", "program": "dft", "energy_above_hull_meV_per_atom": 69, "magnetic_order": "none"}, "notes_on_the_results": {"notes": ["On their own k-mesh, these sums have 0.60 states per eV and atom at the Fermi level."]}, "run_times": {"this_property": ["r²SCAN single point with band energies, 5 runs (4 atoms, 432 k-points): from 12 s (bands at 35 k-points) to 34 s (bands at 320 k-points) on 4 vCPUs (Intel Xeon), summing to 1.9 min.", "BoltzTraP2, band interpolation and Boltzmann transport, 3 runs (4 atoms, 5 bands): from 6 s (84 irreducible k-points) to 7 s (195 irreducible k-points) on 4 vCPUs (Intel Xeon), summing to 20 s.", "Together these used 8.8 vCPU-minutes."]}}